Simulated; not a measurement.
{"formula": "Th5Sn3", "space_group": "P6_3/mcm", "property": "relaxed structure and formation energy", "method": {"name": "r²SCAN", "program": "our DFT code", "known_error": "On alloys and other crystals with few anions or none in our tests, it missed measured formation enthalpies by 0.05 eV per atom and volumes by 1.5% on average. Its competing phases and elements may have used one too. Put on one zero, their energies agreed within 0.13 meV per atom in nine of ten, but about one magnetic run in fifty ended in another state."}, "notes": ["A learned potential took the relaxation's first steps, and DFT finished it. No distortion of lower symmetry was looked for, except any that an order of spins or orbitals brings, so the crystal may be unstable against one.", "The values with spin–orbit coupling rest on a further run, with no atom moved. All the others leave it out. In our tests on ThN and ThTe, the coupling raised the formation energy by 0.01 eV per atom in our DFT code, but by 0.06 and 0.03 in VASP.", "The hull is built from a list of measured and predicted phases of these elements, in the same method. Most of those were relaxed by a learned potential and then loosely by DFT, which in a few left the potential's cell as it was.", "In our tests the cohesive energies of Th to Cm missed by up to 1 eV per atom.", "The states at the Fermi level are averaged over about 0.1 eV.", "A label such as Th1 counts that element's sites, in the structure's order.", "The formation energy is relative to fcc Th and grey Sn.", "r²SCAN puts grey tin, the reference for Sn, about 0.1 eV per atom too far below white tin, the metal (against the real difference in Mehl et al., arXiv:2010.07168). So a metal's formation energy can be about 0.1 eV too high for each Sn atom, as our fit to measured intermetallics also finds, with a wide scatter. That changes its energy above the hull only where elemental Sn is a competing phase.", "Thorium has no stable isotope, so this crystal is radioactive."], "caution": "Some of these results are doubtful; see the notes after them.", "values": {"formation_energy_eV_per_atom": -0.557, "energy_above_hull_meV_per_atom": 10, "cohesive_energy_eV_per_atom": 5.49, "band_gap_eV": 0.0, "states_at_fermi_level_per_eV_per_atom": 0.55, "unenhanced_sommerfeld_coefficient_mJ_per_K2_per_mol_of_atoms": 1.3, "density_g_per_cm3": 10.06, "volume_Å3_per_atom": 31.29, "magnetic_order": "none", "formation_energy_with_spin_orbit_eV_per_atom": -0.568, "band_gap_with_spin_orbit_eV": 0.0, "states_at_fermi_level_with_spin_orbit_per_eV_per_atom": 0.56, "dimensions_of_bonding": 3, "is_polar": false, "nearest_neighbours_Å": {"Th–Sn": 3.21, "Th–Th": 3.24}, "neighbours": {"Th1": "8 Th (2 at 3.24 and 6 at 3.92 Å) and 6 Sn at 3.35 Å", "Th2": "5 Sn (2 at 3.21, 1 at 3.38 and 2 at 3.47 Å) and 10 Th (4 at 3.92, 4 at 4.04 and 2 at 4.18 Å)", "Sn": "9 Th at 3.21 to 3.47 Å"}, "shortest_distances_of_other_pairs_Å": {"Sn–Sn": 3.89}, "lowest_mixture_of_other_formulas": [{"formula": "Th3Sn2", "space_group": "P4/mbm", "share_of_atoms": 0.938, "formation_energy_eV_per_atom": -0.604, "structure_is_by_analogy": true}, {"formula": "Th", "share_of_atoms": 0.062}], "energy_above_that_mixture_meV_per_atom": 10}, "measured": ["Measured at an unlisted temperature: a = 9.332 Å and c = 6.477 Å (Cirafici et al., Journal of the Less-Common Metals 90, 49, 1983; COD 1527242). The relaxed volume is 2.5% larger. In the measured cell, the relaxed fractional coordinates put every atom within 0.15 Å of its measured place.", "The measured enthalpy of formation is −0.661 ± 0.021 eV per atom, by direct synthesis calorimetry, taken here to be of the form with space group P6_3/mcm (Wang et al., Journal of Alloys and Compounds, 2000).", "The measured melting point is 2073 ± 30 K (assessed by the Alloy Phase Diagram Program).", "A measured enthalpy of formation is usually for about 298 K, and from the elements in their standard states. It includes zero-point motion and the heat that the compound and its elements take up from 0 K, which a calculated formation energy leaves out.", "Measured: formation enthalpy -510.4 kJ/mol, or -0.6612 eV/atom (298 K, direct synthesis calorimetry).", "Measured: formation enthalpy -510.4 kJ/mol (298 K, direct synthesis calorimetry).", "Measured: volume 30.53 Å³/atom (diffraction)."], "structure": {"cell": {"a": 9.444, "c": 6.482}, "sites": [["Th", "4d", "1/3", "2/3", 0], ["Th", "6g", 0.2553, 0, 0.25], ["Sn", "6g", 0.6137, 0, 0.25]], "relaxed_in": "r²SCAN", "before_relaxation": {"source": "a measured one from the Crystallography Open Database", "space_group": "P6_3/mcm", "cell": {"a": 9.332, "c": 6.477}, "sites": [["Th", "4d", "1/3", "2/3", 0], ["Th", "6g", 0.2401, 0, 0.25], ["Sn", "6g", 0.6056, 0, 0.25]]}}, "notes_on_the_results": {"notes": ["Learned potentials relaxed some other structures of this formula and put them higher, and DFT didn't calculate them, so one may still be lower.", "No lower state came from starting with parallel spins. The first, coarse run had moments, which died in the relaxation."]}, "run_times": {"relaxation_and_ground_state": ["Our DFT code, r²SCAN single point, 5 runs (16 atoms): from 22 s (96 k-points, light settings) to 50 s (216 k-points) on 4 vCPUs (AMD EPYC), summing to 3.3 min.", "Our DFT code, r²SCAN relaxation, 2 runs (16 atoms, 96 k-points, spin-polarised, 5 steps): 32 to 39 s each on 16 vCPUs (AMD EPYC).", "Our DFT code, r²SCAN single point with band energies (16 atoms, 150 k-points, bands at 68 k-points): 26 s on 16 vCPUs (AMD EPYC).", "Our DFT code, r²SCAN single point with density of states (16 atoms, 45 k-points, 360-point k-mesh for the density of states): 15 s on 16 vCPUs (AMD EPYC).", "Our DFT code, r²SCAN+SOC single point with density of states (16 atoms, 45 k-points, 360-point k-mesh for the density of states): 50 s on 16 vCPUs (AMD EPYC).", "Together these used 56 vCPU-minutes."]}}